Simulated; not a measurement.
{"property": "binding of a point defect to a dislocation", "host": "GaSb", "host_structure": "zinc-blende", "dislocation": "90° Shockley partial", "burgers_vector": "1/6⟨112⟩, 2.50 Å long", "line": "⟨110⟩", "glide_plane": "{111}", "core": "Sb core", "form": "glide set, with the double-period reconstruction", "defect": "B in place of Ga", "series": ["Substitutes for Ga, and its vacancy, at the 90° Shockley partial (Sb core; double period) in GaSb, by defect", "B in place of Ga at the dislocations of GaSb, by dislocation"], "definition": "The defect's energy in the perfect crystal less that at its best place found at the core, each over the same cell without it, so that a positive value means attraction. The defect is defined by the atoms added and removed, and may take any shape. The main value has the Fermi level at the middle of each method's own gap, and on each side the charge that HSE06 makes stable there, among those found. The cores' own bands keep their filling.", "cell": "A periodic cell of 576 atoms, 17.3 Å long along the line, has two straight dislocations of opposite sign, joined by a ribbon of intrinsic stacking fault. Each lies 21 Å from the nearest other, and the cell was strained to cancel its mean stress, except along the line. The two cores are chemically unlike, and can carry opposite charges, which shifts each one's electrostatic potential. One dislocation takes the defect.", "method": "Plane-wave PAW DFT in our DFT code, at 0 K, with no vibrations or spin–orbit coupling. Every run has a cutoff of 330 eV (the middle of its fade, and below the program's default for many elements), with our DFT code's larger frozen core for Sb, and Gaussian smearing of 0.01 eV. r²SCAN relaxed the structures, at its own lattice. The values in HSE06 and a dielectric-dependent r²SCAN hybrid (6.4% exact exchange, which is 1/ε∞ in r²SCAN) are single points on those. Each supercell's energy follows our DFT code's search for lower electronic states, magnetic ones included. The reference is a perfect supercell of 576 atoms with the same length along the line. Forces are under 0.02 eV/Å, at the k-point (¼, ¼, ¼). Charged cells have Kumagai and Oba's correction, with r²SCAN's static permittivity (a mean of 16.8), and the two cells are aligned by the potential at the atoms farthest from the cores. A charge counts only where our own test finds its carriers bound to the defect, and not spread through the cell or along a core. A carrier that only a hybrid's own relaxation would trap is missed.", "search": "At the core the learned potential PET-MAD made 65 relaxations, from unlike sites and from random leaps. At each charge of the main search another learned potential relaxed 45 starts. DFT relaxed 28 structures: the lowest of those and some sites picked for their strain or bonding, and at other charges its own lowest and some with a bond opened. The perfect crystal was searched likewise, with 3 in DFT.", "known_errors": "This kind of calculation missed its small check against measurements. In Si, r²SCAN binds neutral O 44% and neutral B 90% more strongly than measured, and neutral Au 53% more weakly, though measurements average over sites. A weaker check of sites, mostly against images of nitride alloys, passed with 9 of 10: in eight cases in GaN, AlN and diamond (four from one experiment) r²SCAN puts the solute on the observed side of the core, as its size alone would, and in GaN it picks the dislocation that gathers more Al, but not the one that gathers more Mg. Binding energies in other hosts, and the charge levels, are unchecked. In 15 repeats, a cell with 1.8 times the atoms changed r²SCAN's binding by 0.025 eV (3%) on average, and by up to 0.08 eV (20%) for a charged dopant in GaAs. In 5, a longer line changed it by 0.016 eV (1%) on average. In 29 random cases, two searches from different seeds, one twice as wide and neither with exchanges of atoms, gave main values within 0.05 eV in 25. For a vacancy and an interstitial in SiC they differed by 0.6 and 0.7 eV (19 and 66%). In 6 cases the energy at some charge differed by over 0.1 eV, so the other charges and the levels are less sure. On 67 bindings in 14 semiconductors, r²SCAN in VASP differed by 0.024 eV (2%) on average, and at most by 0.18 eV (43%), for Cu in InP. That leaves out five in which VASP ended in another spin state, and those in which it gave no value. In 58 tests of r²SCAN, PBEsol and RPBE on small cells, these settings gave forces within 0.5% of those at 600 eV with the default cores.", "doubts": ["Some of these results are doubtful; see the notes after them."], "charge": {"at_the_core": 0, "in_the_perfect_crystal": 0}, "binding_energy_eV": {"r²SCAN": 0.34, "HSE06": 0.37, "dielectric-dependent r²SCAN hybrid": 0.35}, "agreement": "All find attraction. They span 0.03 eV, or 8% of their mean size.", "by_charge": {"+2": {"r²SCAN at the core": "leaves holes in a band", "r²SCAN in the perfect crystal": "leaves holes in a band"}, "0": {"r²SCAN at the core": "4 Sb at 2.33–2.36 Å, 0.0 μB", "r²SCAN in the perfect crystal": "4 Sb at 2.37 Å, 0.0 μB", "binding_eV": {"r²SCAN": 0.34, "HSE06": 0.37}}, "−1": {"r²SCAN at the core": "4 Sb at 2.32–2.36 Å, 1.0 μB, but not stable while the clean core is neutral, so the core itself may hold these carriers", "r²SCAN in the perfect crystal": "not calculated"}, "−2": {"r²SCAN at the core": "4 Sb at 2.32–2.34 Å, 0.0 μB, but not stable while the clean core is neutral, so the core itself may hold these carriers", "r²SCAN in the perfect crystal": "leaves electrons in a band"}, "−3": {"r²SCAN at the core": "4 Sb at 2.32–2.34 Å, 1.0 μB, but not stable while the clean core is neutral, so the core itself may hold these carriers", "r²SCAN in the perfect crystal": "not calculated"}}, "charge_levels": {"about": "Transitions between the charges that count, in eV above the perfect crystal's valence edge, so with no shallow, hydrogen-like ones. HSE06 has only the charges that r²SCAN makes stable, or nearly so, in or near its gap, at the core or in the crystal. The core's are given only within the window in which the clean core stays neutral, as judged by the clean array's bands and by opening a bond to trap two carriers. Here it's narrowed by a deeper trap, which separate runs found by relaxing a guest's charged form without the guest.", "r²SCAN": {"crystal's_gap": 0.42, "in_the_perfect_crystal": "none found", "window": [0.07, 0.2], "at_the_core": "none found", "binding_eV_with_the_Fermi_level_at_the_window's_ends": [0.34, 0.36]}, "HSE06": {"crystal's_gap": 0.78, "in_the_perfect_crystal": "none found", "window": [0.1, 0.42], "at_the_core": "none found", "binding_eV_with_the_Fermi_level_at_the_window's_ends": [0.37, 0.37]}}, "by_place": {"about": "r²SCAN's binding at each unlike place that it relaxed, with the charge 0 there and in the perfect crystal. It leaves out 2 where the defect didn't hold that charge or the other dislocation changed, which may be lower.", "columns": ["x from the core's middle (Å)", "y", "the clean site's volume (% over the crystal's)", "nearest atoms", "binding (eV)"], "rows": [[-3.3, -3.5, -3.4, "4 Sb at 2.33–2.36 Å", 0.34], [-2.2, -7.0, -3.6, "4 Sb at 2.32–2.36 Å", 0.33], [0.4, -3.5, -1.7, "4 Sb at 2.32–2.37 Å", 0.26], [11.6, 10.9, 0.1, "4 Sb at 2.37 Å", -0.01, "between the dislocations"], [1.1, 0.2, 2.3, "4 Sb at 2.32–2.42 Å", -0.08], [2.9, 3.7, 6.3, "4 Sb at 2.36–2.53 Å", -0.54]]}, "structures_in_r²SCAN": {"about": "Of the main states. Atoms are given in Å from the guest, with z along the line, and at the core y normal to {111}. The crystal's nearest neighbours are 2.66 Å apart. A Löwdin charge depends on its basis, and suits only a comparison of the two places.", "clean_core": {"period_ang": 8.67, "in_8.67_ang_of_line": {"rings_of_3_4_5_or_7_atoms": {"5": 4, "7": 8}, "atoms_without_their_four_usual_neighbours": {"Sb bonded to 3 Ga and 1 Sb": 4}}, "shortest_and_longest_bonds_ang": {"Ga–Sb": [2.6, 2.78], "Sb–Sb": [2.91, 2.91]}, "least_and_greatest_bond_angle_deg": [95, 134]}, "at_the_core": {"ang_from_the_core's_middle": 4.8, "side": "the extra half-plane's (compressed)", "clean_site's_Voronoi_volume_percent_over_the_crystal's": -3.4, "clean_site's_neighbours": {"Sb": 4}, "electron's_potential_energy_at_the_clean_site_over_the_far_atoms'_eV": -0.1, "nearest_atoms": "4 Sb at 2.33–2.36 Å", "ang_off_its_site": 0.05, "host_atoms_that_moved_over_0.3_bonds": 0, "Lowdin_charge_e": -0.64, "moment_added_to_the_cell_muB": 0.0, "atoms": ["B 0.00 0.00 0.00", "Sb 1.00 -0.89 -1.90", "Sb -2.23 -0.70 0.04", "Sb 0.30 2.31 -0.18", "Sb 1.06 -0.71 1.99", "Ga 3.47 -0.04 -1.88", "Sb 2.97 2.53 -1.35", "Ga -3.58 0.16 -2.09", "Ga 1.11 -3.38 2.18", "Ga -3.57 0.16 2.16", "Ga 0.02 0.10 -4.19", "Ga -2.52 -3.37 0.04", "Ga -0.64 3.64 2.06", "Ga 1.07 -3.52 -2.08", "Ga 3.60 0.02 2.35", "Ga 0.01 0.11 4.31", "Ga -0.91 3.63 -2.17"]}, "in_the_perfect_crystal": {"nearest_atoms": "4 Sb at 2.37 Å", "ang_off_its_site": 0.0, "host_atoms_that_moved_over_0.3_bonds": 0, "Lowdin_charge_e": -0.61, "moment_added_to_the_cell_muB": 0.0, "relaxation_volume_from_the_cell's_pressure_ang3": -25.3, "atoms": ["B 0.00 0.00 0.00", "Sb 0.00 2.37 0.00", "Sb -2.23 -0.79 0.00", "Sb 1.12 -0.79 1.94", "Sb 1.12 -0.79 -1.94", "Ga -1.23 3.46 2.13", "Ga -1.23 3.46 -2.13", "Ga -3.67 0.00 2.13", "Ga -3.67 0.00 -2.13", "Ga 2.46 3.46 0.00", "Ga -2.44 -3.47 0.00", "Ga 1.22 -3.47 2.12", "Ga 3.68 0.00 2.12", "Ga 1.22 -3.47 -2.12", "Ga 3.68 0.00 -2.12", "Ga 0.00 0.00 4.26", "Ga 0.00 0.00 -4.26"]}}, "notes_on_the_results": {"doubts": ["In r²SCAN the clean cell would itself take up charge at that Fermi level, so the neutral line isn't the true reference there.", "Our DFT code warned of gap_may_close in HSE06 and the dielectric-dependent r²SCAN hybrid."]}, "run_times": ["r²SCAN relaxation of the host alone in the dipole's cell, with a search for lower electronic states, in our DFT code (576 atoms): 64 s on one H100.", "a search of a defect's sites and shapes, with the learned potential PET-MAD, 2 runs (576 atoms): 228 to 244 s each on 16 vCPUs (AMD EPYC, Intel Xeon).", "r²SCAN relaxation of the defect in the dipole's cell, with a search for lower electronic states, in our DFT code, 28 runs (576 atoms): 59 to 172 s each on one H100.", "relaxations with a learned potential, and not DFT, 8 runs (576 atoms): 4 to 13 s each on one shared H100.", "r²SCAN relaxation of the host after the guest has left, in the dipole's cell, with a search for lower electronic states, in our DFT code, 4 runs (576 atoms): 74 to 105 s each on one H100.", "HSE06 single point of the defect in the dipole's cell, with a search for lower electronic states, in our DFT code, 4 runs (576 atoms): 139 to 149 s each on one H100.", "HSE06 single point of the host alone in the dipole's cell, with a search for lower electronic states, in our DFT code (576 atoms): 132 s on one H100.", "r²SCAN relaxation of carriers that the clean core traps, in the dipole's cell, with a search for lower electronic states, in our DFT code, 2 runs (576 atoms): 67 to 74 s each on one H100.", "HSE06 single point of carriers that the clean core traps, in the dipole's cell, with a search for lower electronic states, in our DFT code (576 atoms): 142 s on one H100.", "dielectric-dependent r²SCAN hybrid single point of the defect in the dipole's cell, with a search for lower electronic states, in our DFT code (576 atoms): 162 s on one H100.", "dielectric-dependent r²SCAN hybrid single point of the host alone in the dipole's cell, with a search for lower electronic states, in our DFT code (576 atoms): 180 s on one H100.", "r²SCAN relaxation of the host alone in the perfect supercell, with a search for lower electronic states, in our DFT code (576 atoms): 57 s on one H100.", "r²SCAN relaxation of the defect in the perfect supercell, with a search for lower electronic states, in our DFT code, 3 runs (576 atoms): 66 to 79 s each on one H100.", "HSE06 single point of the defect in the perfect supercell, with a search for lower electronic states, in our DFT code (576 atoms): 138 s on one H100.", "HSE06 single point of the host alone in the perfect supercell, with a search for lower electronic states, in our DFT code (576 atoms): 136 s on one H100.", "dielectric-dependent r²SCAN hybrid single point of the defect in the perfect supercell, with a search for lower electronic states, in our DFT code (576 atoms): 166 s on one H100.", "dielectric-dependent r²SCAN hybrid single point of the host alone in the perfect supercell, with a search for lower electronic states, in our DFT code (576 atoms): 161 s on one H100."]}